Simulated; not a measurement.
{"formula": "Mn2Sb3", "space_group": "R-3c", "property": "altermagnetism and spin splitting", "method": {"name": "r²SCAN", "program": "dft", "known_error": "Its classing of a given order agreed with a second analysis for all 137 antiferromagnets in our tests, so it is as sure as the calculated order and structure."}, "notes": ["The values leave out spin–orbit coupling.", "The remaining notes are on the crystal's structure and ground state.", "r²SCAN can give a metal moments that are too large, or that the real one lacks, and can choose the wrong order.", "r²SCAN's large moments on Mn made several metals' volumes over 5% too large in our tests."], "caution": "The crystal's structure or ground state is in some doubt; see the notes after the results.", "structure": {"cell": {"a": 7.024, "c": 16.419}, "sites": [["Mn", "12c", 0, 0, 0.1633], ["Sb", "18e", 0.3371, 0, 0.25]], "relaxed_in": "r²SCAN", "starting_structure": "a calculated one from the Alexandria database"}, "values": {"is_altermagnet": false, "largest_spin_moment_within_a_sphere_μB": 3.59, "best_other_order_less_best_altermagnet_meV_per_magnetic_atom": -4.8}, "ground_state": {"method": "r²SCAN", "program": "dft", "energy_above_hull_meV_per_atom": 118, "magnetic_order": "antiferromagnetic"}, "notes_on_the_results": {"notes": ["In the calculated order, spins are opposed in half of the Mn–Mn pairs at 2.85 Å and in none at 4.06 Å. The real crystal's pattern can be another.", "It isn't an altermagnet, since a translation takes one spin's atoms to the other's, which makes the two spins' bands the same at every k-point. Of the orders that were searched, the best altermagnet lies 4.8 meV per Mn higher.", "The remaining notes are on the crystal's structure and ground state.", "In its magnetic order, a distortion shifts atoms by up to 0.02 Å, which is averaged out in the structure that is given."]}}